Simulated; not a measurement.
{"formula": "ZrTiIr2Sb2", "space_group": "Pm", "property": "elastic stiffness", "method": {"name": "r²SCAN, from the stresses under strains of about 1% with the atoms relaxed, at 0 K", "program": "dft", "known_error": "In our tests of r²SCAN on semiconductors and insulators without moments, the bulk modulus was typically 6% from the measured one (167 crystals), and the shear modulus 4%, mostly too high (57)."}, "notes": ["The constants are the independent ones, in Voigt's notation, with x along a and y in the plane of a and b.", "The first three moduli are a polycrystal's, as Hill's means of Reuss's and Voigt's bounds, and they give the sound speeds and the Debye temperature. The hydrostatic bulk modulus is a single crystal's, in the limit of zero pressure. The minimum conductivity is Cahill's estimate of what vibrations alone would carry in the same solid fully disordered, at high temperature, and isn't the crystal's.", "An elastically stable crystal can still have unstable vibrations.", "The values leave out spin–orbit coupling.", "The remaining notes are on the crystal's structure and ground state.", "The gap in r²SCAN is typically 20 to 30% too narrow, by our tests.", "With spin–orbit coupling a gap in r²SCAN is usually too narrow, so it needn't be nearer the real one than the gap without."], "caution": "The crystal's structure or ground state is in some doubt; see the notes after the results.", "structure": {"cell": {"a": 8.819, "b": 4.411, "c": 13.226, "beta": 109.46}, "sites": [["Zr", "1a", 0, 0, 0], ["Zr", "1a", 0.2511, 0, 0.4985], ["Zr", "1a", 0.5016, 0, -0.0001], ["Zr", "1b", 0.1245, 0.5, 0.7482], ["Ti", "1a", 0.7476, 0, 0.4962], ["Ti", "1b", 0.3769, 0.5, 0.2499], ["Ti", "1b", 0.6246, 0.5, 0.7461], ["Ti", "1b", 0.8746, 0.5, 0.2501], ["Ir", "1a", 0.1871, 0, 0.8744], ["Ir", "1a", 0.441, 0, 0.3713], ["Ir", "1a", 0.6868, 0, 0.8693], ["Ir", "1a", 0.9323, 0, 0.3726], ["Ir", "1b", 0.0644, 0.5, 0.1301], ["Ir", "1b", 0.3196, 0.5, 0.6249], ["Ir", "1b", 0.5667, 0.5, 0.1292], ["Ir", "1b", 0.806, 0.5, 0.6193], ["Sb", "1a", 0.1257, 0, 0.2513], ["Sb", "1a", 0.3784, 0, 0.7487], ["Sb", "1a", 0.6266, 0, 0.2504], ["Sb", "1a", 0.8695, 0, 0.744], ["Sb", "1b", 0.2521, 0.5, 0.0035], ["Sb", "1b", 0.5017, 0.5, 0.4954], ["Sb", "1b", 0.7507, 0.5, 0.9987], ["Sb", "1b", 0.9957, 0.5, 0.4966]], "relaxed_in": "r²SCAN", "starting_structure": "a calculated one from the Open Quantum Materials Database"}, "values": {"bulk_modulus_GPa": 166, "shear_modulus_GPa": 73.5, "young_modulus_GPa": 192, "poisson_ratio": 0.31, "elastically_stable": true, "elastic_constants_GPa": {"C11": 266, "C12": 111, "C13": 121, "C22": 267, "C23": 120, "C33": 258, "C44": 76.1, "C55": 76.9, "C66": 68.5, "C15": 0.1, "C25": -0.1, "C35": -0.2, "C46": -0.3}, "density_g_per_cm3": 10.5, "hydrostatic_bulk_modulus_GPa": 166, "bulk_modulus_bounds_GPa": [166, 166], "shear_modulus_bounds_GPa": [73.4, 73.6], "universal_anisotropy_index": 0.02, "bulk_over_shear_modulus": 2.26, "young_moduli_along_x_y_z_GPa": [196, 197, 181], "linear_compressibilities_along_x_y_z_per_TPa": [2.01, 2.01, 2.0], "longitudinal_sound_speed_km_per_s": 5.01, "transverse_sound_speed_km_per_s": 2.65, "mean_sound_speed_km_per_s": 2.96, "debye_temperature_K": 323, "minimum_lattice_thermal_conductivity_W_per_m_K": 0.77}, "ground_state": {"method": "r²SCAN", "program": "dft", "energy_above_hull_meV_per_atom": 12, "magnetic_order": "none"}, "notes_on_the_results": {"notes": ["The remaining notes are on the crystal's structure and ground state.", "The ground state's band edges weren't searched for again with spin–orbit coupling, so its gap with that may be too wide."]}, "run_times": {"this_property": ["r²SCAN relaxation in a fixed cell for the elastic constants, 9 runs (24 atoms, 48 k-points): from 26 s (3 steps) to 2.1 min (4 steps) on 16 vCPUs, summing to 8.3 min."]}}